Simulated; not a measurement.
{"formula": "MgPd2", "space_group": "Pnma", "property": "relaxed structure and formation energy", "method": {"name": "r²SCAN", "program": "dft", "known_error": "On alloys and other crystals with few anions or none in our tests, it missed measured formation enthalpies by 0.05 eV per atom and volumes by 1.5% on average."}, "notes": ["A learned potential took the relaxation's first steps, and DFT finished it. No distortion of lower symmetry was looked for, except any that an order of spins or orbitals brings, so the crystal may be unstable against one.", "The hull is built from a list of measured and predicted phases of these elements, in the same method. Most of those were relaxed by a learned potential and then loosely by DFT, which in a few left the potential's cell as it was.", "In our tests the cohesive energies of 22 transition metals missed by 0.4 eV per atom on average, and a compound carries its elements' errors in proportion.", "The states at the Fermi level are averaged over about 0.1 eV.", "A label such as Pd1 counts that element's sites, in the structure's order."], "values": {"formation_energy_eV_per_atom": -0.587, "energy_above_hull_meV_per_atom": 0, "cohesive_energy_eV_per_atom": 3.89, "band_gap_eV": 0.0, "states_at_fermi_level_per_eV_per_atom": 0.2, "unenhanced_sommerfeld_coefficient_mJ_per_K2_per_mol_of_atoms": 0.47, "density_g_per_cm3": 8.58, "volume_Å3_per_atom": 15.29, "magnetic_order": "none", "dimensions_of_bonding": 3, "is_polar": false, "nearest_neighbours_Å": {"Mg–Pd": 2.67}, "neighbours": {"Mg": "10 Pd at 2.67 to 2.86 Å and 2 Mg at 3.17 Å [cuboctahedron]", "Pd1": "5 Mg (2 at 2.69, 1 at 2.76 and 2 at 2.86 Å) and 7 Pd (2 at 2.74, 1 at 2.77 and 4 at 2.87 Å) [cuboctahedron]", "Pd2": "5 Mg (3 at 2.67, 1 at 2.69 and 1 at 2.79 Å) and 7 Pd (1 at 2.77, 4 at 2.87 and 2 at 2.93 Å) [cuboctahedron]"}, "lowest_mixture_of_other_formulas": [{"formula": "Mg3Pd5", "space_group": "Pbam", "share_of_atoms": 0.667, "formation_energy_eV_per_atom": -0.628, "structure_is_from": "the Materials Project"}, {"formula": "MgPd3", "space_group": "I4/mmm", "share_of_atoms": 0.333, "formation_energy_eV_per_atom": -0.471, "structure_is_from": "the Materials Project"}], "energy_above_that_mixture_meV_per_atom": -12}, "structure": {"cell": {"a": 5.468, "b": 4.139, "c": 8.108}, "sites": [["Mg", "4c", 0.1653, 0.25, 0.0977], ["Pd", "4c", 0.0717, 0.25, 0.7636], ["Pd", "4c", 0.1562, 0.25, 0.4269]], "relaxed_in": "r²SCAN", "before_relaxation": {"source": "a calculated one from the Materials Project", "space_group": "Pnma", "cell": {"a": 5.486, "b": 4.136, "c": 8.098}, "sites": [["Mg", "4c", 0.1651, 0.25, 0.0976], ["Pd", "4c", 0.0707, 0.25, 0.7636], ["Pd", "4c", 0.1555, 0.25, 0.4268]]}}, "notes_on_the_results": {"notes": ["The formation energy is relative to hcp Mg and fcc Pd (ferromagnetic in r²SCAN, unlike the real metal; the moments lower it by about 10 meV per atom).", "Learned potentials relaxed some other structures of this formula and put them higher, and DFT didn't calculate them. The nearest are in space groups I4/mmm and P6_3/mmc, and are estimated to lie about 60 and 165 meV per atom higher.", "The relaxed crystal is itself among the listed phases, one from the Materials Project, and the Materials Project or the COD lists a sample in its space group.", "No lower state came from starting with parallel spins.", "Its electrons could fill whole bands, but these overlap the next by at least 1.22 eV."]}, "run_times": {"relaxation_and_ground_state": ["r²SCAN single point, 5 runs (12 atoms): from 19 s (490 k-points) to 42 s (180 k-points, spin-polarised, light settings) on 4 vCPUs, summing to 2.6 min.", "r²SCAN relaxation (12 atoms, 210 k-points, 8 steps): 27 s on 16 vCPUs (AMD EPYC).", "r²SCAN single point with band energies (12 atoms, 240 k-points, bands at 230 k-points): 18 s on 16 vCPUs (Intel Xeon).", "Together these used 23 vCPU-minutes."]}}